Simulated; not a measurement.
{"material": "amorphous GaLuO₃ on 4H-SiC", "family": "amorphous insulators on GaN and silicon carbide", "design": {"channel": "4H-SiC", "host": "Ga", "guest": "Lu", "share": 0.5, "nitrogen": 0}, "what": "one cell of amorphous GaLuO₃", "formula": "Ga22Lu22O66", "method": "Quenched from the melt with the learned potential PET-MAD, which also gave the vibrations, and relaxed with its cell in r²SCAN (our DFT code). The gap with vibrations is from one snapshot, so its difference from the gap at rest is noisy. A gap is at Γ. It passes over one filled level for every 20 anions, and up to as many empty ones that are spread over fewer than ten atoms. The optical permittivity is from r²SCAN in VASP.", "check_against_measurements": {"summary": "Barriers for holes were compared with 18 photoemission values from three groups, mostly of simple oxides on GaN. A change of insulator within one group's values was 0.63 eV off, against 1.03 eV for predicting no change, but among the metal oxides alone it was hardly better than predicting no change. Barriers for electrons failed the same check (1.6 eV off, no better than no change), and oxynitrides, the interface's own dipole and the other properties are unchecked.", "properties": {"barrier for holes": {"bar": "missed, with an error in a change of 0.63 eV, where 0.5 was allowed and predicting no change gives 1.03", "least_change_taken_as_resolved": "0.65 eV"}}, "failed": {"barrier for electrons": "an error in a change of 1.63 eV, against a bar of 0.50 and 1.60 for predicting no change"}}, "known_limit": "Against 12 measured cases on GaN and SiC, ten of this method's conduction edges were within about 0.8 eV, as often high as low. MgO's was about 3 eV too low, and that of an oxide of Al and Ti 1.5 eV too high. So a change in the barrier for electrons between insulators was no better than predicting none.", "caveats": ["By our own rule, a cell is partly crystallised if its cations' strongest Bragg peak is over half a perfect crystal's. Glassy ones have 0.15 to 0.4 of it, and some lie between.", "The hybrid's gaps of these glasses can miss those of real films by about 2 eV either way. Silica's is 9.9 eV against a measured 8.9 (Afanas'ev and Stesmans, 2000), and MgO's barriers on GaN are 2.3 eV for holes and 0.1 for electrons, against a measured 1.2 and 2.8 (Supardan and colleagues, 2019)."], "quench_ps": 14.1, "partly_crystallised": false, "density_g_cm3": 7.238, "optical_permittivity_zz": 3.499, "gap_ev": {"r2scan": 3.31, "hse06": 4.474, "dielectric_dependent_pbe0": 5.563, "dielectric_dependent_pbe0_with_vibrations": 5.198}, "cations": {"Ga": {"anions_around": 4.182, "median_bond_angstrom": 1.865}, "Lu": {"anions_around": 6.455, "median_bond_angstrom": 2.259}}, "largest_force_left_ev_angstrom": 0.047, "structure_from_learned_potential": {"lattice_angstrom": [[11.349, 0.0, 0.0], [0.0, 11.349, 0.0], [0.0, 0.0, 11.349]], "sites_fractional": [["Lu", 0.5182, 0.112, 0.9259], ["O", 0.4087, 0.9575, 0.9819], ["O", 0.1264, 0.5629, 0.4242], ["Lu", 0.242, 0.7946, 0.835], ["Ga", 0.1412, 0.8101, 0.1633], ["Lu", 0.7632, 0.8736, 0.0115], ["O", 0.6946, 0.5587, 0.243], ["Ga", 0.915, 0.5466, 0.6732], ["Ga", 0.1521, 0.1664, 0.4906], ["O", 0.3656, 0.8789, 0.4624], ["Ga", 0.2675, 0.0059, 0.0378], ["O", 0.9539, 0.1719, 0.2912], ["Lu", 0.7326, 0.0307, 0.5116], ["Ga", 0.9316, 0.7988, 0.7347], ["Ga", 0.2204, 0.9154, 0.5318], ["Ga", 0.7082, 0.4472, 0.5153], ["O", 0.5447, 0.1648, 0.103], ["Lu", 0.4616, 0.9464, 0.6264], ["Ga", 0.5166, 0.7127, 0.8718], ["O", 0.0082, 0.4147, 0.6258], ["O", 0.1022, 0.4469, 0.987], ["O", 0.0369, 0.8512, 0.2739], ["O", 0.9369, 0.9781, 0.0431], ["Lu", 0.6991, 0.433, 0.8403], ["O", 0.1791, 0.0257, 0.4198], ["O", 0.2669, 0.1042, 0.1623], ["Ga", 0.8235, 0.2711, 0.3055], ["O", 0.8146, 0.3616, 0.4341], ["O", 0.3722, 0.7063, 0.9587], ["O", 0.6888, 0.1505, 0.3473], ["O", 0.4305, 0.1836, 0.3286], ["O", 0.6178, 0.8888, 0.5373], ["O", 0.5105, 0.4126, 0.1937], ["Lu", 0.5295, 0.5458, 0.3412], ["Lu", 0.394, 0.2645, 0.1622], ["Lu", 0.2141, 0.1235, 0.7389], ["O", 0.1256, 0.2869, 0.8031], ["O", 0.7015, 0.0395, 0.902], ["O", 0.1606, 0.8755, 0.0163], ["O", 0.5249, 0.8192, 0.7458], ["Ga", 0.4416, 0.2169, 0.6361], ["O", 0.3575, 0.2379, 0.961], ["O", 0.5629, 0.3799, 0.4621], ["O", 0.2904, 0.8564, 0.2149], ["Lu", 0.8404, 0.1557, 0.0102], ["Lu", 0.9401, 0.2522, 0.7181], ["O", 0.5711, 0.5889, 0.7774], ["O", 0.574, 0.3062, 0.8917], ["Lu", 0.9063, 0.9824, 0.2413], ["O", 0.4284, 0.1034, 0.7535], ["Ga", 0.9731, 0.6504, 0.9408], ["O", 0.3869, 0.5951, 0.4616], ["O", 0.8743, 0.7676, 0.8879], ["Ga", 0.5562, 0.2282, 0.4141], ["O", 0.7526, 0.0374, 0.1387], ["O", 0.545, 0.1281, 0.5459], ["Lu", 0.6685, 0.7422, 0.6348], ["O", 0.9129, 0.6412, 0.3341], ["O", 0.8623, 0.9363, 0.4201], ["O", 0.9847, 0.4216, 0.2307], ["O", 0.4324, 0.6645, 0.2321], ["O", 0.84, 0.3045, 0.8861], ["O", 0.2924, 0.1932, 0.5768], ["Ga", 0.1236, 0.4231, 0.5079], ["O", 0.1672, 0.6466, 0.1985], ["O", 0.1437, 0.7772, 0.5002], ["O", 0.8062, 0.8999, 0.6904], ["O", 0.6277, 0.5941, 0.5164], ["O", 0.1712, 0.0758, 0.9208], ["Ga", 0.6603, 0.4333, 0.1373], ["Lu", 0.1353, 0.4787, 0.7967], ["Ga", 0.186, 0.6432, 0.5917], ["Lu", 0.9164, 0.4193, 0.0385], ["O", 0.863, 0.6979, 0.6123], ["O", 0.316, 0.471, 0.8835], ["Ga", 0.4231, 0.3545, 0.863], ["Lu", 0.3486, 0.0118, 0.3129], ["O", 0.7931, 0.8138, 0.1826], ["Ga", 0.0437, 0.5624, 0.2771], ["O", 0.9363, 0.0906, 0.8414], ["Ga", 0.0371, 0.9757, 0.918], ["O", 0.2336, 0.4808, 0.6173], ["O", 0.1364, 0.6578, 0.9202], ["O", 0.0633, 0.1378, 0.6211], ["Ga", 0.7966, 0.0397, 0.7704], ["Lu", 0.4623, 0.8117, 0.1149], ["O", 0.1313, 0.2995, 0.4042], ["Ga", 0.0741, 0.285, 0.236], ["O", 0.2181, 0.3427, 0.1653], ["O", 0.0013, 0.2398, 0.0743], ["Lu", 0.2987, 0.7118, 0.3522], ["O", 0.9282, 0.5246, 0.842], ["O", 0.7762, 0.4528, 0.664], ["O", 0.9331, 0.6119, 0.0937], ["O", 0.7302, 0.4963, 0.0086], ["Lu", 0.9598, 0.7821, 0.4386], ["O", 0.7884, 0.147, 0.6508], ["O", 0.5168, 0.9479, 0.2397], ["O", 0.7733, 0.3099, 0.1538], ["Ga", 0.6146, 0.0711, 0.2107], ["Lu", 0.1653, 0.266, 0.99], ["Ga", 0.8143, 0.6584, 0.2037], ["O", 0.2673, 0.9406, 0.6836], ["O", 0.0585, 0.6425, 0.694], ["O", 0.3073, 0.6847, 0.6958], ["Lu", 0.2505, 0.5599, 0.0383], ["O", 0.6052, 0.7745, 0.9939], ["O", 0.0639, 0.8764, 0.7887], ["O", 0.4474, 0.3635, 0.6976], ["Lu", 0.4286, 0.5439, 0.6358]]}, "structure_after_r2scan": {"lattice_angstrom": [[11.434, -0.228, 0.029], [-0.228, 11.492, -0.227], [0.029, -0.227, 11.252]], "sites_fractional": [["Lu", 0.5175, 0.1158, 0.9252], ["O", 0.4049, 0.9617, 0.9795], ["O", 0.1209, 0.5483, 0.4304], ["Lu", 0.2389, 0.7934, 0.8295], ["Ga", 0.1403, 0.8123, 0.1693], ["Lu", 0.7626, 0.8706, 0.0025], ["O", 0.6997, 0.5595, 0.2379], ["Ga", 0.9185, 0.5418, 0.6735], ["Ga", 0.1557, 0.1564, 0.4919], ["O", 0.3683, 0.8816, 0.4624], ["Ga", 0.265, 0.006, 0.0381], ["O", 0.9412, 0.1724, 0.2855], ["Lu", 0.7252, 0.0452, 0.4959], ["Ga", 0.9226, 0.7945, 0.7509], ["Ga", 0.2215, 0.909, 0.5319], ["Ga", 0.7088, 0.4691, 0.5051], ["O", 0.542, 0.1686, 0.1047], ["Lu", 0.4628, 0.9508, 0.6276], ["Ga", 0.5082, 0.721, 0.8623], ["O", 0.001, 0.3998, 0.6293], ["O", 0.109, 0.4481, 0.9908], ["O", 0.0325, 0.8569, 0.2746], ["O", 0.9341, 0.9816, 0.0436], ["Lu", 0.716, 0.4174, 0.8363], ["O", 0.1821, 0.0151, 0.4212], ["O", 0.2711, 0.0997, 0.1691], ["Ga", 0.823, 0.2791, 0.3009], ["O", 0.8078, 0.3727, 0.4296], ["O", 0.3674, 0.7144, 0.9538], ["O", 0.6845, 0.1649, 0.3409], ["O", 0.4293, 0.1919, 0.3335], ["O", 0.6259, 0.9031, 0.5502], ["O", 0.5147, 0.4132, 0.1907], ["Lu", 0.5321, 0.5551, 0.3325], ["Lu", 0.3918, 0.2654, 0.1671], ["Lu", 0.221, 0.1185, 0.742], ["O", 0.1308, 0.2825, 0.8024], ["O", 0.6955, 0.0499, 0.905], ["O", 0.1558, 0.876, 0.0204], ["O", 0.5123, 0.8295, 0.7446], ["Ga", 0.443, 0.2197, 0.635], ["O", 0.3587, 0.2421, 0.963], ["O", 0.5599, 0.3973, 0.4611], ["O", 0.2922, 0.8565, 0.2158], ["Lu", 0.8409, 0.1521, 0.0146], ["Lu", 0.954, 0.235, 0.7225], ["O", 0.5614, 0.6074, 0.7563], ["O", 0.5746, 0.3073, 0.8874], ["Lu", 0.9011, 0.9778, 0.24], ["O", 0.4285, 0.1077, 0.7505], ["Ga", 0.9796, 0.6421, 0.9476], ["O", 0.389, 0.5987, 0.4555], ["O", 0.8828, 0.7535, 0.9056], ["Ga", 0.558, 0.2443, 0.4134], ["O", 0.7482, 0.0317, 0.1384], ["O", 0.5518, 0.144, 0.5429], ["Lu", 0.6658, 0.7478, 0.637], ["O", 0.9155, 0.6465, 0.3375], ["O", 0.8558, 0.9389, 0.4218], ["O", 0.9857, 0.4166, 0.2373], ["O", 0.4322, 0.6671, 0.2203], ["O", 0.8442, 0.2952, 0.8821], ["O", 0.2962, 0.1841, 0.5753], ["Ga", 0.1156, 0.4098, 0.5099], ["O", 0.1657, 0.6507, 0.2074], ["O", 0.144, 0.7698, 0.494], ["O", 0.7845, 0.8767, 0.7471], ["O", 0.642, 0.6138, 0.4949], ["O", 0.1712, 0.0761, 0.9244], ["Ga", 0.6645, 0.4304, 0.1328], ["Lu", 0.1386, 0.4749, 0.7952], ["Ga", 0.1805, 0.6326, 0.5798], ["Lu", 0.9229, 0.4146, 0.0392], ["O", 0.8692, 0.7064, 0.6165], ["O", 0.3214, 0.4718, 0.889], ["Ga", 0.4263, 0.3582, 0.8668], ["Lu", 0.351, 0.0171, 0.3164], ["O", 0.7971, 0.8093, 0.1723], ["Ga", 0.0413, 0.5623, 0.2827], ["O", 0.9349, 0.0817, 0.8427], ["Ga", 0.0363, 0.9749, 0.9203], ["O", 0.2318, 0.4692, 0.6139], ["O", 0.1396, 0.655, 0.9191], ["O", 0.0707, 0.1208, 0.6242], ["Ga", 0.7899, 0.0334, 0.7729], ["Lu", 0.4598, 0.8194, 0.1109], ["O", 0.1249, 0.2833, 0.4077], ["Ga", 0.0705, 0.2809, 0.238], ["O", 0.2168, 0.3332, 0.1745], ["O", 0.0036, 0.2413, 0.0717], ["Lu", 0.3058, 0.7162, 0.3501], ["O", 0.9329, 0.5151, 0.8447], ["O", 0.7683, 0.4759, 0.6591], ["O", 0.9423, 0.6032, 0.1015], ["O", 0.7384, 0.4899, 0.0043], ["Lu", 0.9573, 0.7919, 0.4442], ["O", 0.7975, 0.1297, 0.6488], ["O", 0.5162, 0.9553, 0.2419], ["O", 0.7746, 0.3099, 0.1472], ["Ga", 0.6136, 0.0779, 0.2058], ["Lu", 0.1689, 0.2714, 0.9911], ["Ga", 0.8213, 0.6597, 0.2019], ["O", 0.2664, 0.9365, 0.686], ["O", 0.0617, 0.625, 0.6905], ["O", 0.2987, 0.6785, 0.6897], ["Lu", 0.2554, 0.5729, 0.0383], ["O", 0.5993, 0.7801, 0.9876], ["O", 0.0609, 0.8716, 0.7903], ["O", 0.4443, 0.3654, 0.6997], ["Lu", 0.4191, 0.5385, 0.6299]]}, "run_times": ["r²SCAN and HSE06 on the channel's crystal in our DFT code (8 atoms): 8 s on 16 vCPUs (Intel Xeon).", "melt, quench and vibrations of the glass with PET-MAD, 6 runs (110 atoms): 928 to 1,923 s each on 4 vCPUs (Intel Xeon).", "r²SCAN relaxation of the glass in our DFT code, 6 runs (110 atoms): 192 to 613 s each on 16 vCPUs (AMD EPYC, Intel Xeon).", "levels of the glass in our DFT code, once with HSE06 and twice with dielectric-dependent PBE0, 6 runs (110 atoms): 527 to 960 s each on 16 vCPUs (AMD EPYC, Intel Xeon).", "melt and quench of the insulator on the channel with PET-MAD, 10 runs (285 atoms): 599 to 1,773 s each on 16 vCPUs (AMD EPYC, Intel Xeon).", "r²SCAN relaxation of the stack in our DFT code, 10 runs (381 atoms): 177 to 664 s each on 16 vCPUs (AMD EPYC, Intel Xeon)."]}